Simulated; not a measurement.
{"series": "A molecule breaks one of a surface atom's bonds (the proton's relay: none; the surface: α-quartz SiO₂(0001) with 9.7 geminal silanols per nm²; the site: 1; the bond: to *O (a back bond); the atom's end groups: F₂; the atom's bonds to the solid: 2)", "what_changes": "the etchant", "about": "These values are gathered from the members' own records, and the series may have further members that aren't given here. A pair of members is compared in the methods that have both. The methods disagree on it if two put it in opposite orders, each by more than any stated margin, and it's otherwise too close to tell if one is within that margin. Signs are counted likewise. A percentage is null where the mean size is within the margin. Agreement between methods doesn't show that they're right.", "quantities": [{"quantity": "the barrier from the lowest earlier minimum on the surface to the saddle, in eV", "methods_and_checks": ["Plane-wave PAW DFT on slabs in VASP 6.6.1, with no zero-point terms. A learned potential proposed the structures, r²SCAN+rVV10 converged them, and any other method is a single point on those. Where 17 saddles from the same search were set against experiments, mostly for small molecules on silicon and metals, r²SCAN+rVV10's energy from the gas was off by 0.38 eV on average (70% of their mean size), and too low in 16. Against seven measured activation energies of eliminations from silanes, halodisilanes and germanes in the gas, r²SCAN+rVV10 with zero-point terms was off by 0.18 eV on average (8%), and missed our mark on the changes between like reactions (0.28 eV off, or about 100% of their mean size). On those molecules ωB97M-V (7%) and CCSD(T) (5%) met our marks. The highest step of one atom's removal didn't predict the measured activation energies of eight whole etches of Si and SiO₂, and missed our mark. Three of those, all by halogens or their atoms, had a stage for which no path to a stable product was found, and the other five were off by 0.8 eV on average (about 80%). These checks, and any counts of repeated searches, are from calculations in our DFT code, another code. The quickest 26 of 28 steps that were searched afresh in both codes had the same sort of outcome, though in one a search found only a part of the path. Their r²SCAN+rVV10 barriers and other energies differed by a mean 0.018 eV (under 2%), and by at most 0.05 eV but for two reaction energies (0.13 and 0.28 eV), whose searches probably found different products. The other 2 weren't compared. RPBE has no dispersion term, so can put a state that dispersion binds, as it does a large adsorbed molecule, far too high. The methods' agreement is therefore also counted without it. A value “on a cluster” is a hybrid's on the slab, corrected to the named method on a cluster that is cut from it, and so isn't independent of that hybrid's."], "members": [{"member": "CF₄", "note": "Its own record lists a doubt.", "r²SCAN+rVV10": 4.18, "CCSD(T) on a cluster": 4.72, "HSE06-D3(BJ)": 4.64, "rev-vdW-DF2": 4.17, "RPBE": 5.13, "ωB97M-V on a cluster": 4.55}, {"member": "CHF₃", "r²SCAN+rVV10": 2.79, "CCSD(T) on a cluster": 3.27, "HSE06-D3(BJ)": 3.22, "rev-vdW-DF2": 2.84, "RPBE": 3.76, "ωB97M-V on a cluster": 3.12}, {"member": "CH₂F₂", "note": "Its own record lists a doubt.", "r²SCAN+rVV10": 3.0, "CCSD(T) on a cluster": 3.38, "HSE06-D3(BJ)": 3.37, "rev-vdW-DF2": 2.99, "RPBE": 3.77, "ωB97M-V on a cluster": 3.25}, {"member": "CH₃F", "r²SCAN+rVV10": 3.14, "CCSD(T) on a cluster": 3.55, "HSE06-D3(BJ)": 3.52, "rev-vdW-DF2": 3.13, "RPBE": 3.85, "ωB97M-V on a cluster": 3.4}, {"member": "COF₂", "r²SCAN+rVV10": 2.53, "CCSD(T) on a cluster": 2.92, "HSE06-D3(BJ)": 2.78, "rev-vdW-DF2": 2.63, "RPBE": 3.45, "ωB97M-V on a cluster": 2.75}, {"member": "ClF₃", "note": "Its own record lists a doubt.", "r²SCAN+rVV10": 1.42, "CCSD(T) on a cluster": 1.57, "HSE06-D3(BJ)": 1.63, "rev-vdW-DF2": 1.43, "RPBE": 2.18, "ωB97M-V on a cluster": 1.59}, {"member": "Cl₂", "note": "Its own record lists a doubt. In its product one of the etchant's halogens bridges two atoms.", "r²SCAN+rVV10": 2.76, "CCSD(T) on a cluster": 3.41, "HSE06-D3(BJ)": 3.03, "rev-vdW-DF2": 2.57, "RPBE": 2.96, "ωB97M-V on a cluster": 3.37}, {"member": "FNO", "note": "Its own record lists a doubt.", "r²SCAN+rVV10": 0.94, "CCSD(T) on a cluster": 1.07, "HSE06-D3(BJ)": 1.15, "rev-vdW-DF2": 1.04, "RPBE": 1.55, "ωB97M-V on a cluster": 1.11}, {"member": "HBr", "r²SCAN+rVV10": 1.79, "CCSD(T) on a cluster": 1.95, "HSE06-D3(BJ)": 1.77, "rev-vdW-DF2": 1.73, "RPBE": 1.92, "ωB97M-V on a cluster": 1.81}, {"member": "H₂", "note": "Its own record lists a doubt.", "r²SCAN+rVV10": 2.49, "CCSD(T) on a cluster": 2.79, "HSE06-D3(BJ)": 2.5, "rev-vdW-DF2": 2.43, "RPBE": 2.55, "ωB97M-V on a cluster": 2.65}, {"member": "H₂S", "note": "Its own record lists a doubt.", "r²SCAN+rVV10": 2.02, "CCSD(T) on a cluster": 2.41, "HSE06-D3(BJ)": 2.1, "rev-vdW-DF2": 1.93, "RPBE": 2.42, "ωB97M-V on a cluster": 2.25}, {"member": "MeOH", "note": "Its own record lists a doubt.", "r²SCAN+rVV10": 1.27, "CCSD(T) on a cluster": 1.5, "HSE06-D3(BJ)": 1.38, "rev-vdW-DF2": 1.23, "RPBE": 1.65, "ωB97M-V on a cluster": 1.39}, {"member": "NH₃", "note": "Its own record lists a doubt.", "r²SCAN+rVV10": 1.67, "CCSD(T) on a cluster": 1.86, "HSE06-D3(BJ)": 1.74, "rev-vdW-DF2": 1.61, "RPBE": 2.03, "ωB97M-V on a cluster": 1.76}, {"member": "PF₃", "r²SCAN+rVV10": 3.0, "CCSD(T) on a cluster": 3.39, "HSE06-D3(BJ)": 3.3, "rev-vdW-DF2": 2.88, "RPBE": 3.82, "ωB97M-V on a cluster": 3.23}, {"member": "PF₅", "r²SCAN+rVV10": 2.86, "HSE06-D3(BJ)": 3.18, "rev-vdW-DF2": 3.03, "RPBE": 4.31, "ωB97M-V on a cluster": 3.04}, {"member": "SF₄", "r²SCAN+rVV10": 2.21, "CCSD(T) on a cluster": 2.44, "HSE06-D3(BJ)": 2.51, "rev-vdW-DF2": 2.35, "RPBE": 3.19, "ωB97M-V on a cluster": 2.46}], "agreement": {"margin": 0.03, "all methods but CCSD(T) on a cluster and RPBE and ωB97M-V on a cluster": {"on_each_member's_sign": {"agree": 16, "disagree": 0}, "on_each_pair's_order": {"agree": 112, "disagree": 4, "too_close_to_tell": 4}}, "all methods": {"on_each_member's_sign": {"agree": 16, "disagree": 0}, "on_each_pair's_order": {"agree": 101, "disagree": 15, "too_close_to_tell": 4}}, "HSE06-D3(BJ) against r²SCAN+rVV10": {"on_each_member's_sign": {"agree": 16, "disagree": 0}, "on_each_pair's_order": {"agree": 115, "disagree": 1, "too_close_to_tell": 4}, "mean_difference": 0.234, "mean_absolute_difference_as_percent_of_the_mean_size": 10.0, "mean_absolute_difference_in_changes_between_members_as_percent_of_their_mean_size": 18.1}, "rev-vdW-DF2 against r²SCAN+rVV10": {"on_each_member's_sign": {"agree": 16, "disagree": 0}, "on_each_pair's_order": {"agree": 115, "disagree": 3, "too_close_to_tell": 2}, "mean_difference": -0.005, "mean_absolute_difference_as_percent_of_the_mean_size": 3.2, "mean_absolute_difference_in_changes_between_members_as_percent_of_their_mean_size": 11.7}, "RPBE against r²SCAN+rVV10": {"on_each_member's_sign": {"agree": 16, "disagree": 0}, "on_each_pair's_order": {"agree": 107, "disagree": 9, "too_close_to_tell": 4}, "mean_difference": 0.654, "mean_absolute_difference_as_percent_of_the_mean_size": 27.5, "mean_absolute_difference_in_changes_between_members_as_percent_of_their_mean_size": 45.2}, "ωB97M-V on a cluster against r²SCAN+rVV10": {"on_each_member's_sign": {"agree": 16, "disagree": 0}, "on_each_pair's_order": {"agree": 113, "disagree": 4, "too_close_to_tell": 3}, "mean_difference": 0.229, "mean_absolute_difference_as_percent_of_the_mean_size": 9.6, "mean_absolute_difference_in_changes_between_members_as_percent_of_their_mean_size": 14.6}, "CCSD(T) on a cluster against r²SCAN+rVV10": {"on_each_member's_sign": {"agree": 15, "disagree": 0}, "on_each_pair's_order": {"agree": 100, "disagree": 0, "too_close_to_tell": 5}, "mean_difference": 0.335, "mean_absolute_difference_as_percent_of_the_mean_size": 14.3, "mean_absolute_difference_in_changes_between_members_as_percent_of_their_mean_size": 18.0}}}, {"quantity": "the largest rise on the whole way from the reactants to the products, any desorption included, in eV", "methods_and_checks": ["Plane-wave PAW DFT on slabs in VASP 6.6.1, with no zero-point terms. A learned potential proposed the structures, r²SCAN+rVV10 converged them, and any other method is a single point on those. Where 17 saddles from the same search were set against experiments, mostly for small molecules on silicon and metals, r²SCAN+rVV10's energy from the gas was off by 0.38 eV on average (70% of their mean size), and too low in 16. Against seven measured activation energies of eliminations from silanes, halodisilanes and germanes in the gas, r²SCAN+rVV10 with zero-point terms was off by 0.18 eV on average (8%), and missed our mark on the changes between like reactions (0.28 eV off, or about 100% of their mean size). On those molecules ωB97M-V (7%) and CCSD(T) (5%) met our marks. The highest step of one atom's removal didn't predict the measured activation energies of eight whole etches of Si and SiO₂, and missed our mark. Three of those, all by halogens or their atoms, had a stage for which no path to a stable product was found, and the other five were off by 0.8 eV on average (about 80%). These checks, and any counts of repeated searches, are from calculations in our DFT code, another code. The quickest 26 of 28 steps that were searched afresh in both codes had the same sort of outcome, though in one a search found only a part of the path. Their r²SCAN+rVV10 barriers and other energies differed by a mean 0.018 eV (under 2%), and by at most 0.05 eV but for two reaction energies (0.13 and 0.28 eV), whose searches probably found different products. The other 2 weren't compared. RPBE has no dispersion term, so can put a state that dispersion binds, as it does a large adsorbed molecule, far too high. The methods' agreement is therefore also counted without it. A value “on a cluster” is a hybrid's on the slab, corrected to the named method on a cluster that is cut from it, and so isn't independent of that hybrid's."], "members": [{"member": "CF₄", "note": "Its own record lists a doubt.", "r²SCAN+rVV10": 4.18, "CCSD(T) on a cluster": 4.72, "HSE06-D3(BJ)": 4.64, "rev-vdW-DF2": 4.17, "RPBE": 5.28, "ωB97M-V on a cluster": 4.55}, {"member": "CHF₃", "r²SCAN+rVV10": 2.79, "CCSD(T) on a cluster": 3.27, "HSE06-D3(BJ)": 3.22, "rev-vdW-DF2": 2.84, "RPBE": 3.76, "ωB97M-V on a cluster": 3.12}, {"member": "CH₂F₂", "note": "Its own record lists a doubt.", "r²SCAN+rVV10": 3.0, "CCSD(T) on a cluster": 3.38, "HSE06-D3(BJ)": 3.37, "rev-vdW-DF2": 2.99, "RPBE": 3.77, "ωB97M-V on a cluster": 3.25}, {"member": "CH₃F", "r²SCAN+rVV10": 3.14, "CCSD(T) on a cluster": 3.55, "HSE06-D3(BJ)": 3.52, "rev-vdW-DF2": 3.13, "RPBE": 3.85, "ωB97M-V on a cluster": 3.4}, {"member": "COF₂", "r²SCAN+rVV10": 2.53, "CCSD(T) on a cluster": 2.92, "HSE06-D3(BJ)": 2.78, "rev-vdW-DF2": 2.63, "RPBE": 3.49, "ωB97M-V on a cluster": 2.75}, {"member": "ClF₃", "note": "Its own record lists a doubt.", "r²SCAN+rVV10": 1.42, "CCSD(T) on a cluster": 1.57, "HSE06-D3(BJ)": 1.63, "rev-vdW-DF2": 1.43, "RPBE": 2.18, "ωB97M-V on a cluster": 1.59}, {"member": "Cl₂", "note": "Its own record lists a doubt. In its product one of the etchant's halogens bridges two atoms.", "r²SCAN+rVV10": 2.76, "CCSD(T) on a cluster": 3.41, "HSE06-D3(BJ)": 3.03, "rev-vdW-DF2": 2.57, "RPBE": 3.01, "ωB97M-V on a cluster": 3.37}, {"member": "FNO", "note": "Its own record lists a doubt.", "r²SCAN+rVV10": 0.94, "CCSD(T) on a cluster": 1.07, "HSE06-D3(BJ)": 1.15, "rev-vdW-DF2": 1.04, "RPBE": 1.55, "ωB97M-V on a cluster": 1.11}, {"member": "HBr", "r²SCAN+rVV10": 1.79, "CCSD(T) on a cluster": 1.95, "HSE06-D3(BJ)": 1.77, "rev-vdW-DF2": 1.73, "RPBE": 1.92, "ωB97M-V on a cluster": 1.81}, {"member": "H₂", "note": "Its own record lists a doubt.", "r²SCAN+rVV10": 2.49, "CCSD(T) on a cluster": 2.79, "HSE06-D3(BJ)": 2.5, "rev-vdW-DF2": 2.43, "RPBE": 2.55, "ωB97M-V on a cluster": 2.65}, {"member": "H₂S", "note": "Its own record lists a doubt.", "r²SCAN+rVV10": 2.02, "CCSD(T) on a cluster": 2.41, "HSE06-D3(BJ)": 2.1, "rev-vdW-DF2": 1.93, "RPBE": 2.42, "ωB97M-V on a cluster": 2.25}, {"member": "MeOH", "note": "Its own record lists a doubt.", "r²SCAN+rVV10": 1.27, "CCSD(T) on a cluster": 1.5, "HSE06-D3(BJ)": 1.38, "rev-vdW-DF2": 1.23, "RPBE": 1.65, "ωB97M-V on a cluster": 1.39}, {"member": "NH₃", "note": "Its own record lists a doubt.", "r²SCAN+rVV10": 1.67, "CCSD(T) on a cluster": 1.86, "HSE06-D3(BJ)": 1.74, "rev-vdW-DF2": 1.61, "RPBE": 2.03, "ωB97M-V on a cluster": 1.76}, {"member": "PF₃", "r²SCAN+rVV10": 3.0, "CCSD(T) on a cluster": 3.39, "HSE06-D3(BJ)": 3.3, "rev-vdW-DF2": 2.88, "RPBE": 3.92, "ωB97M-V on a cluster": 3.23}, {"member": "PF₅", "r²SCAN+rVV10": 2.86, "HSE06-D3(BJ)": 3.18, "rev-vdW-DF2": 3.03, "RPBE": 4.4, "ωB97M-V on a cluster": 3.04}, {"member": "SF₄", "r²SCAN+rVV10": 2.21, "CCSD(T) on a cluster": 2.44, "HSE06-D3(BJ)": 2.51, "rev-vdW-DF2": 2.35, "RPBE": 3.19, "ωB97M-V on a cluster": 2.46}], "agreement": {"margin": 0.03, "all methods but CCSD(T) on a cluster and RPBE and ωB97M-V on a cluster": {"on_each_member's_sign": {"agree": 16, "disagree": 0}, "on_each_pair's_order": {"agree": 112, "disagree": 4, "too_close_to_tell": 4}}, "all methods": {"on_each_member's_sign": {"agree": 16, "disagree": 0}, "on_each_pair's_order": {"agree": 101, "disagree": 16, "too_close_to_tell": 3}}, "HSE06-D3(BJ) against r²SCAN+rVV10": {"on_each_member's_sign": {"agree": 16, "disagree": 0}, "on_each_pair's_order": {"agree": 115, "disagree": 1, "too_close_to_tell": 4}, "mean_difference": 0.234, "mean_absolute_difference_as_percent_of_the_mean_size": 10.0, "mean_absolute_difference_in_changes_between_members_as_percent_of_their_mean_size": 18.1}, "rev-vdW-DF2 against r²SCAN+rVV10": {"on_each_member's_sign": {"agree": 16, "disagree": 0}, "on_each_pair's_order": {"agree": 115, "disagree": 3, "too_close_to_tell": 2}, "mean_difference": -0.005, "mean_absolute_difference_as_percent_of_the_mean_size": 3.2, "mean_absolute_difference_in_changes_between_members_as_percent_of_their_mean_size": 11.7}, "RPBE against r²SCAN+rVV10": {"on_each_member's_sign": {"agree": 16, "disagree": 0}, "on_each_pair's_order": {"agree": 107, "disagree": 10, "too_close_to_tell": 3}, "mean_difference": 0.681, "mean_absolute_difference_as_percent_of_the_mean_size": 28.6, "mean_absolute_difference_in_changes_between_members_as_percent_of_their_mean_size": 48.2}, "ωB97M-V on a cluster against r²SCAN+rVV10": {"on_each_member's_sign": {"agree": 16, "disagree": 0}, "on_each_pair's_order": {"agree": 113, "disagree": 4, "too_close_to_tell": 3}, "mean_difference": 0.229, "mean_absolute_difference_as_percent_of_the_mean_size": 9.6, "mean_absolute_difference_in_changes_between_members_as_percent_of_their_mean_size": 14.6}, "CCSD(T) on a cluster against r²SCAN+rVV10": {"on_each_member's_sign": {"agree": 15, "disagree": 0}, "on_each_pair's_order": {"agree": 100, "disagree": 0, "too_close_to_tell": 5}, "mean_difference": 0.335, "mean_absolute_difference_as_percent_of_the_mean_size": 14.3, "mean_absolute_difference_in_changes_between_members_as_percent_of_their_mean_size": 18.0}}}, {"quantity": "the saddle's energy from the gas, in eV", "methods_and_checks": ["Plane-wave PAW DFT on slabs in VASP 6.6.1, with no zero-point terms. A learned potential proposed the structures, r²SCAN+rVV10 converged them, and any other method is a single point on those. Where 17 saddles from the same search were set against experiments, mostly for small molecules on silicon and metals, r²SCAN+rVV10's energy from the gas was off by 0.38 eV on average (70% of their mean size), and too low in 16. Against seven measured activation energies of eliminations from silanes, halodisilanes and germanes in the gas, r²SCAN+rVV10 with zero-point terms was off by 0.18 eV on average (8%), and missed our mark on the changes between like reactions (0.28 eV off, or about 100% of their mean size). On those molecules ωB97M-V (7%) and CCSD(T) (5%) met our marks. The highest step of one atom's removal didn't predict the measured activation energies of eight whole etches of Si and SiO₂, and missed our mark. Three of those, all by halogens or their atoms, had a stage for which no path to a stable product was found, and the other five were off by 0.8 eV on average (about 80%). These checks, and any counts of repeated searches, are from calculations in our DFT code, another code. The quickest 26 of 28 steps that were searched afresh in both codes had the same sort of outcome, though in one a search found only a part of the path. Their r²SCAN+rVV10 barriers and other energies differed by a mean 0.018 eV (under 2%), and by at most 0.05 eV but for two reaction energies (0.13 and 0.28 eV), whose searches probably found different products. The other 2 weren't compared. RPBE has no dispersion term, so can put a state that dispersion binds, as it does a large adsorbed molecule, far too high. The methods' agreement is therefore also counted without it. A value “on a cluster” is a hybrid's on the slab, corrected to the named method on a cluster that is cut from it, and so isn't independent of that hybrid's."], "members": [{"member": "CF₄", "note": "Its own record lists a doubt.", "r²SCAN+rVV10": 3.97, "CCSD(T) on a cluster": 4.59, "HSE06-D3(BJ)": 4.53, "rev-vdW-DF2": 4.03, "RPBE": 5.28, "ωB97M-V on a cluster": 4.42}, {"member": "CHF₃", "r²SCAN+rVV10": 2.43, "CCSD(T) on a cluster": 2.98, "HSE06-D3(BJ)": 2.94, "rev-vdW-DF2": 2.55, "RPBE": 3.78, "ωB97M-V on a cluster": 2.82}, {"member": "CH₂F₂", "note": "Its own record lists a doubt.", "r²SCAN+rVV10": 2.61, "CCSD(T) on a cluster": 3.06, "HSE06-D3(BJ)": 3.05, "rev-vdW-DF2": 2.66, "RPBE": 3.76, "ωB97M-V on a cluster": 2.93}, {"member": "CH₃F", "r²SCAN+rVV10": 2.7, "CCSD(T) on a cluster": 3.14, "HSE06-D3(BJ)": 3.12, "rev-vdW-DF2": 2.73, "RPBE": 3.76, "ωB97M-V on a cluster": 2.99}, {"member": "COF₂", "r²SCAN+rVV10": 2.08, "CCSD(T) on a cluster": 2.56, "HSE06-D3(BJ)": 2.41, "rev-vdW-DF2": 2.28, "RPBE": 3.49, "ωB97M-V on a cluster": 2.39}, {"member": "ClF₃", "note": "Its own record lists a doubt.", "r²SCAN+rVV10": 0.78, "CCSD(T) on a cluster": 1.09, "HSE06-D3(BJ)": 1.16, "rev-vdW-DF2": 0.83, "RPBE": 2.07, "ωB97M-V on a cluster": 1.13}, {"member": "Cl₂", "note": "Its own record lists a doubt. In its product one of the etchant's halogens bridges two atoms.", "r²SCAN+rVV10": 2.39, "CCSD(T) on a cluster": 3.09, "HSE06-D3(BJ)": 2.71, "rev-vdW-DF2": 2.25, "RPBE": 3.01, "ωB97M-V on a cluster": 3.05}, {"member": "FNO", "note": "Its own record lists a doubt.", "r²SCAN+rVV10": 0.47, "CCSD(T) on a cluster": 0.72, "HSE06-D3(BJ)": 0.83, "rev-vdW-DF2": 0.65, "RPBE": 1.51, "ωB97M-V on a cluster": 0.79}, {"member": "HBr", "r²SCAN+rVV10": 1.27, "CCSD(T) on a cluster": 1.44, "HSE06-D3(BJ)": 1.24, "rev-vdW-DF2": 1.24, "RPBE": 1.79, "ωB97M-V on a cluster": 1.3}, {"member": "H₂", "note": "Its own record lists a doubt.", "r²SCAN+rVV10": 2.41, "CCSD(T) on a cluster": 2.7, "HSE06-D3(BJ)": 2.41, "rev-vdW-DF2": 2.35, "RPBE": 2.57, "ωB97M-V on a cluster": 2.56}, {"member": "H₂S", "note": "Its own record lists a doubt.", "r²SCAN+rVV10": 1.51, "CCSD(T) on a cluster": 1.91, "HSE06-D3(BJ)": 1.58, "rev-vdW-DF2": 1.45, "RPBE": 2.27, "ωB97M-V on a cluster": 1.75}, {"member": "MeOH", "note": "Its own record lists a doubt.", "r²SCAN+rVV10": 0.43, "CCSD(T) on a cluster": 0.72, "HSE06-D3(BJ)": 0.61, "rev-vdW-DF2": 0.45, "RPBE": 1.34, "ωB97M-V on a cluster": 0.62}, {"member": "NH₃", "note": "Its own record lists a doubt.", "r²SCAN+rVV10": 0.86, "CCSD(T) on a cluster": 1.08, "HSE06-D3(BJ)": 0.95, "rev-vdW-DF2": 0.82, "RPBE": 1.56, "ωB97M-V on a cluster": 0.98}, {"member": "PF₃", "r²SCAN+rVV10": 2.72, "CCSD(T) on a cluster": 3.17, "HSE06-D3(BJ)": 3.08, "rev-vdW-DF2": 2.68, "RPBE": 3.92, "ωB97M-V on a cluster": 3.0}, {"member": "PF₅", "r²SCAN+rVV10": 2.4, "HSE06-D3(BJ)": 2.79, "rev-vdW-DF2": 2.67, "RPBE": 4.4, "ωB97M-V on a cluster": 2.65}, {"member": "SF₄", "r²SCAN+rVV10": 1.64, "CCSD(T) on a cluster": 1.95, "HSE06-D3(BJ)": 2.02, "rev-vdW-DF2": 1.82, "RPBE": 3.1, "ωB97M-V on a cluster": 1.97}], "agreement": {"margin": 0.03, "all methods but CCSD(T) on a cluster and RPBE and ωB97M-V on a cluster": {"on_each_member's_sign": {"agree": 16, "disagree": 0}, "on_each_pair's_order": {"agree": 108, "disagree": 3, "too_close_to_tell": 9}}, "all methods": {"on_each_member's_sign": {"agree": 16, "disagree": 0}, "on_each_pair's_order": {"agree": 96, "disagree": 17, "too_close_to_tell": 7}}, "HSE06-D3(BJ) against r²SCAN+rVV10": {"on_each_member's_sign": {"agree": 16, "disagree": 0}, "on_each_pair's_order": {"agree": 111, "disagree": 1, "too_close_to_tell": 8}, "mean_difference": 0.297, "mean_absolute_difference_as_percent_of_the_mean_size": 15.7, "mean_absolute_difference_in_changes_between_members_as_percent_of_their_mean_size": 18.2}, "rev-vdW-DF2 against r²SCAN+rVV10": {"on_each_member's_sign": {"agree": 16, "disagree": 0}, "on_each_pair's_order": {"agree": 109, "disagree": 0, "too_close_to_tell": 11}, "mean_difference": 0.0494, "mean_absolute_difference_as_percent_of_the_mean_size": 5.0, "mean_absolute_difference_in_changes_between_members_as_percent_of_their_mean_size": 11.8}, "RPBE against r²SCAN+rVV10": {"on_each_member's_sign": {"agree": 16, "disagree": 0}, "on_each_pair's_order": {"agree": 102, "disagree": 9, "too_close_to_tell": 9}, "mean_difference": 1.06, "mean_absolute_difference_as_percent_of_the_mean_size": 55.2, "mean_absolute_difference_in_changes_between_members_as_percent_of_their_mean_size": 45.1}, "ωB97M-V on a cluster against r²SCAN+rVV10": {"on_each_member's_sign": {"agree": 16, "disagree": 0}, "on_each_pair's_order": {"agree": 109, "disagree": 5, "too_close_to_tell": 6}, "mean_difference": 0.292, "mean_absolute_difference_as_percent_of_the_mean_size": 15.3, "mean_absolute_difference_in_changes_between_members_as_percent_of_their_mean_size": 14.1}, "CCSD(T) on a cluster against r²SCAN+rVV10": {"on_each_member's_sign": {"agree": 15, "disagree": 0}, "on_each_pair's_order": {"agree": 98, "disagree": 1, "too_close_to_tell": 6}, "mean_difference": 0.395, "mean_absolute_difference_as_percent_of_the_mean_size": 21.0, "mean_absolute_difference_in_changes_between_members_as_percent_of_their_mean_size": 15.2}}}, {"quantity": "the adsorption energy, in eV", "methods_and_checks": ["Plane-wave PAW DFT on slabs in VASP 6.6.1, with no zero-point terms. A learned potential proposed the structures, r²SCAN+rVV10 converged them, and any other method is a single point on those. Where 17 saddles from the same search were set against experiments, mostly for small molecules on silicon and metals, r²SCAN+rVV10's energy from the gas was off by 0.38 eV on average (70% of their mean size), and too low in 16. Against seven measured activation energies of eliminations from silanes, halodisilanes and germanes in the gas, r²SCAN+rVV10 with zero-point terms was off by 0.18 eV on average (8%), and missed our mark on the changes between like reactions (0.28 eV off, or about 100% of their mean size). On those molecules ωB97M-V (7%) and CCSD(T) (5%) met our marks. The highest step of one atom's removal didn't predict the measured activation energies of eight whole etches of Si and SiO₂, and missed our mark. Three of those, all by halogens or their atoms, had a stage for which no path to a stable product was found, and the other five were off by 0.8 eV on average (about 80%). These checks, and any counts of repeated searches, are from calculations in our DFT code, another code. The quickest 26 of 28 steps that were searched afresh in both codes had the same sort of outcome, though in one a search found only a part of the path. Their r²SCAN+rVV10 barriers and other energies differed by a mean 0.018 eV (under 2%), and by at most 0.05 eV but for two reaction energies (0.13 and 0.28 eV), whose searches probably found different products. The other 2 weren't compared. RPBE has no dispersion term, so can put a state that dispersion binds, as it does a large adsorbed molecule, far too high. The methods' agreement is therefore also counted without it. A value “on a cluster” is a hybrid's on the slab, corrected to the named method on a cluster that is cut from it, and so isn't independent of that hybrid's."], "members": [{"member": "CF₄", "note": "Its own record lists a doubt.", "r²SCAN+rVV10": -0.21, "CCSD(T) on a cluster": -0.13, "HSE06-D3(BJ)": -0.11, "rev-vdW-DF2": -0.14, "RPBE": 0.16, "ωB97M-V on a cluster": -0.13}, {"member": "CHF₃", "r²SCAN+rVV10": -0.36, "CCSD(T) on a cluster": -0.29, "HSE06-D3(BJ)": -0.28, "rev-vdW-DF2": -0.3, "RPBE": 0.02, "ωB97M-V on a cluster": -0.29}, {"member": "CH₂F₂", "note": "Its own record lists a doubt.", "r²SCAN+rVV10": -0.39, "CCSD(T) on a cluster": -0.33, "HSE06-D3(BJ)": -0.32, "rev-vdW-DF2": -0.33, "RPBE": -0.01, "ωB97M-V on a cluster": -0.33}, {"member": "CH₃F", "r²SCAN+rVV10": -0.44, "CCSD(T) on a cluster": -0.41, "HSE06-D3(BJ)": -0.4, "rev-vdW-DF2": -0.41, "RPBE": -0.09, "ωB97M-V on a cluster": -0.4}, {"member": "COF₂", "r²SCAN+rVV10": -0.45, "CCSD(T) on a cluster": -0.37, "HSE06-D3(BJ)": -0.37, "rev-vdW-DF2": -0.35, "RPBE": 0.03, "ωB97M-V on a cluster": -0.36}, {"member": "ClF₃", "note": "Its own record lists a doubt.", "r²SCAN+rVV10": -0.64, "CCSD(T) on a cluster": -0.49, "HSE06-D3(BJ)": -0.47, "rev-vdW-DF2": -0.61, "RPBE": -0.12, "ωB97M-V on a cluster": -0.46}, {"member": "Cl₂", "note": "Its own record lists a doubt. In its product one of the etchant's halogens bridges two atoms.", "r²SCAN+rVV10": -0.37, "CCSD(T) on a cluster": -0.32, "HSE06-D3(BJ)": -0.33, "rev-vdW-DF2": -0.32, "RPBE": 0.06, "ωB97M-V on a cluster": -0.32}, {"member": "FNO", "note": "Its own record lists a doubt.", "r²SCAN+rVV10": -0.47, "CCSD(T) on a cluster": -0.35, "HSE06-D3(BJ)": -0.32, "rev-vdW-DF2": -0.39, "RPBE": -0.04, "ωB97M-V on a cluster": -0.32}, {"member": "HBr", "r²SCAN+rVV10": -0.53, "CCSD(T) on a cluster": -0.51, "HSE06-D3(BJ)": -0.52, "rev-vdW-DF2": -0.49, "RPBE": -0.13, "ωB97M-V on a cluster": -0.51}, {"member": "H₂", "note": "Its own record lists a doubt.", "r²SCAN+rVV10": -0.09, "CCSD(T) on a cluster": -0.09, "HSE06-D3(BJ)": -0.09, "rev-vdW-DF2": -0.08, "RPBE": 0.02, "ωB97M-V on a cluster": -0.09}, {"member": "H₂S", "note": "Its own record lists a doubt.", "r²SCAN+rVV10": -0.5, "CCSD(T) on a cluster": -0.5, "HSE06-D3(BJ)": -0.52, "rev-vdW-DF2": -0.48, "RPBE": -0.15, "ωB97M-V on a cluster": -0.51}, {"member": "MeOH", "note": "Its own record lists a doubt.", "r²SCAN+rVV10": -0.84, "CCSD(T) on a cluster": -0.78, "HSE06-D3(BJ)": -0.77, "rev-vdW-DF2": -0.78, "RPBE": -0.3, "ωB97M-V on a cluster": -0.78}, {"member": "NH₃", "note": "Its own record lists a doubt.", "r²SCAN+rVV10": -0.81, "CCSD(T) on a cluster": -0.78, "HSE06-D3(BJ)": -0.78, "rev-vdW-DF2": -0.79, "RPBE": -0.48, "ωB97M-V on a cluster": -0.78}, {"member": "PF₃", "r²SCAN+rVV10": -0.27, "CCSD(T) on a cluster": -0.22, "HSE06-D3(BJ)": -0.22, "rev-vdW-DF2": -0.2, "RPBE": 0.1, "ωB97M-V on a cluster": -0.23}, {"member": "PF₅", "r²SCAN+rVV10": -0.46, "HSE06-D3(BJ)": -0.39, "rev-vdW-DF2": -0.36, "RPBE": 0.09, "ωB97M-V on a cluster": -0.39}, {"member": "SF₄", "r²SCAN+rVV10": -0.58, "CCSD(T) on a cluster": -0.48, "HSE06-D3(BJ)": -0.49, "rev-vdW-DF2": -0.53, "RPBE": -0.09, "ωB97M-V on a cluster": -0.49}], "agreement": {"margin": 0.03, "all methods but CCSD(T) on a cluster and RPBE and ωB97M-V on a cluster": {"on_each_member's_sign": {"agree": 16, "disagree": 0}, "on_each_pair's_order": {"agree": 97, "disagree": 3, "too_close_to_tell": 20}}, "all methods": {"on_each_member's_sign": {"agree": 8, "disagree": 4, "too_close_to_tell": 4}, "on_each_pair's_order": {"agree": 84, "disagree": 14, "too_close_to_tell": 22}}, "HSE06-D3(BJ) against r²SCAN+rVV10": {"on_each_member's_sign": {"agree": 16, "disagree": 0}, "on_each_pair's_order": {"agree": 100, "disagree": 2, "too_close_to_tell": 18}, "mean_difference": 0.0644, "mean_absolute_difference_as_percent_of_the_mean_size": 14.4, "mean_absolute_difference_in_changes_between_members_as_percent_of_their_mean_size": 25.6}, "rev-vdW-DF2 against r²SCAN+rVV10": {"on_each_member's_sign": {"agree": 16, "disagree": 0}, "on_each_pair's_order": {"agree": 105, "disagree": 0, "too_close_to_tell": 15}, "mean_difference": 0.0531, "mean_absolute_difference_as_percent_of_the_mean_size": 11.5, "mean_absolute_difference_in_changes_between_members_as_percent_of_their_mean_size": 14.3}, "RPBE against r²SCAN+rVV10": {"on_each_member's_sign": {"agree": 8, "disagree": 4, "too_close_to_tell": 4}, "on_each_pair's_order": {"agree": 86, "disagree": 9, "too_close_to_tell": 25}, "mean_difference": 0.405, "mean_absolute_difference_as_percent_of_the_mean_size": 87.4, "mean_absolute_difference_in_changes_between_members_as_percent_of_their_mean_size": 51.0}, "ωB97M-V on a cluster against r²SCAN+rVV10": {"on_each_member's_sign": {"agree": 16, "disagree": 0}, "on_each_pair's_order": {"agree": 99, "disagree": 2, "too_close_to_tell": 19}, "mean_difference": 0.0638, "mean_absolute_difference_as_percent_of_the_mean_size": 14.0, "mean_absolute_difference_in_changes_between_members_as_percent_of_their_mean_size": 24.6}, "CCSD(T) on a cluster against r²SCAN+rVV10": {"on_each_member's_sign": {"agree": 15, "disagree": 0}, "on_each_pair's_order": {"agree": 89, "disagree": 0, "too_close_to_tell": 16}, "mean_difference": 0.06, "mean_absolute_difference_as_percent_of_the_mean_size": 12.9, "mean_absolute_difference_in_changes_between_members_as_percent_of_their_mean_size": 20.9}}}, {"quantity": "the reaction energy, in eV", "methods_and_checks": ["Plane-wave PAW DFT on slabs in VASP 6.6.1, with no zero-point terms. A learned potential proposed the structures, r²SCAN+rVV10 converged them, and any other method is a single point on those. Where 17 saddles from the same search were set against experiments, mostly for small molecules on silicon and metals, r²SCAN+rVV10's energy from the gas was off by 0.38 eV on average (70% of their mean size), and too low in 16. Against seven measured activation energies of eliminations from silanes, halodisilanes and germanes in the gas, r²SCAN+rVV10 with zero-point terms was off by 0.18 eV on average (8%), and missed our mark on the changes between like reactions (0.28 eV off, or about 100% of their mean size). On those molecules ωB97M-V (7%) and CCSD(T) (5%) met our marks. The highest step of one atom's removal didn't predict the measured activation energies of eight whole etches of Si and SiO₂, and missed our mark. Three of those, all by halogens or their atoms, had a stage for which no path to a stable product was found, and the other five were off by 0.8 eV on average (about 80%). These checks, and any counts of repeated searches, are from calculations in our DFT code, another code. The quickest 26 of 28 steps that were searched afresh in both codes had the same sort of outcome, though in one a search found only a part of the path. Their r²SCAN+rVV10 barriers and other energies differed by a mean 0.018 eV (under 2%), and by at most 0.05 eV but for two reaction energies (0.13 and 0.28 eV), whose searches probably found different products. The other 2 weren't compared. RPBE has no dispersion term, so can put a state that dispersion binds, as it does a large adsorbed molecule, far too high. The methods' agreement is therefore also counted without it. A value “on a cluster” is a hybrid's on the slab, corrected to the named method on a cluster that is cut from it, and so isn't independent of that hybrid's."], "members": [{"member": "CF₄", "note": "Its own record lists a doubt. It's to the lowest product found. The path's own is +1.65 eV in r²SCAN+rVV10.", "r²SCAN+rVV10": 0.99, "HSE06-D3(BJ)": 1.47, "rev-vdW-DF2": 1.31, "RPBE": 2.61}, {"member": "CHF₃", "note": "It's to the lowest product found, which is at another bond or site than the path. The path's own is +1.30 eV in r²SCAN+rVV10.", "r²SCAN+rVV10": 0.67, "HSE06-D3(BJ)": 1.06, "rev-vdW-DF2": 0.96, "RPBE": 2.12}, {"member": "CH₂F₂", "note": "Its own record lists a doubt. It's to the lowest product found, which is at another bond or site than the path. The path's own is +1.20 eV in r²SCAN+rVV10. In the lowest product F150 bridges Si85 and C146, which the equation doesn't show.", "r²SCAN+rVV10": 0.34, "HSE06-D3(BJ)": 0.67, "rev-vdW-DF2": 0.55, "RPBE": 1.58}, {"member": "CH₃F", "note": "It's to the lowest product found, which is at another bond or site than the path. The path's own is +1.34 eV in r²SCAN+rVV10.", "r²SCAN+rVV10": 0.46, "HSE06-D3(BJ)": 0.65, "rev-vdW-DF2": 0.64, "RPBE": 1.44}, {"member": "COF₂", "note": "It's to the lowest product found, which is at another bond or site than the path. The path's own is +0.52 eV in r²SCAN+rVV10. The lowest product also has Si85–O136 formed, which its energy includes.", "r²SCAN+rVV10": 0.17, "HSE06-D3(BJ)": 0.52, "rev-vdW-DF2": 0.41, "RPBE": 1.46}, {"member": "ClF₃", "note": "Its own record lists a doubt.", "r²SCAN+rVV10": 0.27, "CCSD(T) on a cluster": 0.59, "HSE06-D3(BJ)": 0.71, "rev-vdW-DF2": 0.46, "RPBE": 1.61, "ωB97M-V on a cluster": 0.7}, {"member": "Cl₂", "note": "Its own record lists a doubt. It's to the lowest product found. The path's own is +1.98 eV in r²SCAN+rVV10. ", "r²SCAN+rVV10": 1.76, "HSE06-D3(BJ)": 1.92, "rev-vdW-DF2": 1.86, "RPBE": 2.86}, {"member": "FNO", "note": "Its own record lists a doubt. It's to the lowest product found. The path's own is +0.33 eV in r²SCAN+rVV10.", "r²SCAN+rVV10": 0.26, "HSE06-D3(BJ)": 0.49, "rev-vdW-DF2": 0.47, "RPBE": 1.27}, {"member": "HBr", "note": "It's to the lowest product found, which is at another bond or site than the path. The path's own is +0.66 eV in r²SCAN+rVV10.", "r²SCAN+rVV10": 0.27, "HSE06-D3(BJ)": 0.31, "rev-vdW-DF2": 0.34, "RPBE": 0.75}, {"member": "H₂", "note": "Its own record lists a doubt. It's to the lowest product found. The path's own is +1.01 eV in r²SCAN+rVV10.", "r²SCAN+rVV10": 0.9, "HSE06-D3(BJ)": 0.82, "rev-vdW-DF2": 0.84, "RPBE": 1.07}, {"member": "H₂S", "note": "Its own record lists a doubt.", "r²SCAN+rVV10": 0.38, "CCSD(T) on a cluster": 0.56, "HSE06-D3(BJ)": 0.39, "rev-vdW-DF2": 0.39, "RPBE": 1.09, "ωB97M-V on a cluster": 0.43}, {"member": "MeOH", "note": "Its own record lists a doubt.", "r²SCAN+rVV10": -0.32, "CCSD(T) on a cluster": -0.17, "HSE06-D3(BJ)": -0.18, "rev-vdW-DF2": -0.24, "RPBE": 0.47, "ωB97M-V on a cluster": -0.24}, {"member": "NH₃", "note": "Its own record lists a doubt. It's to the lowest product found, which is at another bond or site than the path. The path's own is +0.49 eV in r²SCAN+rVV10.", "r²SCAN+rVV10": -0.01, "HSE06-D3(BJ)": 0.06, "rev-vdW-DF2": 0.03, "RPBE": 0.65}, {"member": "PF₃", "note": "It's to the lowest product found, which is at another bond or site than the path. The path's own is +1.51 eV in r²SCAN+rVV10.", "r²SCAN+rVV10": 1.01, "HSE06-D3(BJ)": 1.22, "rev-vdW-DF2": 1.35, "RPBE": 2.36}, {"member": "PF₅", "note": "It's to the lowest product found, which is at another bond or site than the path. The path's own is +1.89 eV in r²SCAN+rVV10.", "r²SCAN+rVV10": 1.78, "HSE06-D3(BJ)": 2.13, "rev-vdW-DF2": 2.16, "RPBE": 3.71}, {"member": "SF₄", "note": "It's to the lowest product found. The path's own is +1.32 eV in r²SCAN+rVV10.", "r²SCAN+rVV10": 1.01, "HSE06-D3(BJ)": 1.38, "rev-vdW-DF2": 1.37, "RPBE": 2.8}], "agreement": {"margin": 0.03, "all methods but RPBE and CCSD(T) on a cluster and ωB97M-V on a cluster": {"on_each_member's_sign": {"agree": 15, "disagree": 0, "too_close_to_tell": 1}, "on_each_pair's_order": {"agree": 103, "disagree": 10, "too_close_to_tell": 7}}, "all methods": {"on_each_member's_sign": {"agree": 14, "disagree": 1, "too_close_to_tell": 1}, "on_each_pair's_order": {"agree": 96, "disagree": 17, "too_close_to_tell": 7}}, "HSE06-D3(BJ) against r²SCAN+rVV10": {"on_each_member's_sign": {"agree": 15, "disagree": 0, "too_close_to_tell": 1}, "on_each_pair's_order": {"agree": 103, "disagree": 8, "too_close_to_tell": 9}, "mean_difference": 0.23, "mean_absolute_difference_as_percent_of_the_mean_size": 36.2, "mean_absolute_difference_in_changes_between_members_as_percent_of_their_mean_size": 29.3}, "rev-vdW-DF2 against r²SCAN+rVV10": {"on_each_member's_sign": {"agree": 15, "disagree": 0, "too_close_to_tell": 1}, "on_each_pair's_order": {"agree": 107, "disagree": 5, "too_close_to_tell": 8}, "mean_difference": 0.185, "mean_absolute_difference_as_percent_of_the_mean_size": 29.1, "mean_absolute_difference_in_changes_between_members_as_percent_of_their_mean_size": 23.8}, "RPBE against r²SCAN+rVV10": {"on_each_member's_sign": {"agree": 14, "disagree": 1, "too_close_to_tell": 1}, "on_each_pair's_order": {"agree": 96, "disagree": 14, "too_close_to_tell": 10}, "mean_difference": 1.12, "mean_absolute_difference_as_percent_of_the_mean_size": 169.0, "mean_absolute_difference_in_changes_between_members_as_percent_of_their_mean_size": 84.4}, "CCSD(T) on a cluster against r²SCAN+rVV10": {"on_each_member's_sign": {"agree": 3, "disagree": 0}, "on_each_pair's_order": {"agree": 2, "disagree": 0, "too_close_to_tell": 1}, "mean_difference": 0.217, "mean_absolute_difference_as_percent_of_the_mean_size": 67.0, "mean_absolute_difference_in_changes_between_members_as_percent_of_their_mean_size": 24.3}, "ωB97M-V on a cluster against r²SCAN+rVV10": {"on_each_member's_sign": {"agree": 3, "disagree": 0}, "on_each_pair's_order": {"agree": 2, "disagree": 1}, "mean_difference": 0.187, "mean_absolute_difference_as_percent_of_the_mean_size": 57.7, "mean_absolute_difference_in_changes_between_members_as_percent_of_their_mean_size": 54.3}}}]}